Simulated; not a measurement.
{"series": "Loss of hfac from MMe2(hfac) as a radical, in the gas", "what_changes": "the central atom, M", "about": "These values are gathered from the members' own records, and the series may have further members that aren't given here. A pair of members is compared in the methods that have both. The methods disagree on it if two put it in opposite orders, each by more than any stated margin, and it's otherwise too close to tell if one is within that margin. Signs are counted likewise. A percentage is null where the mean size is within the margin. Agreement between methods doesn't show that they're right.", "quantities": [{"quantity": "the reaction's enthalpy at 298 K, in kJ/mol", "methods_and_checks": ["Single points, in Gaussian bases, on PBE0-D3(BJ) structures, with shared vibrational and spin–orbit terms. CCSD(T) is in a triple-zeta basis, with MP2's correction to quadruple zeta. A member may never have been made. The check that follows covers only the members that are marked as within it. On 36 measured main-group bond enthalpies (nearly all to H, halogens or alkyls, and none of them to Ga or In), ωB97M-V is off by a mean of 10 kJ/mol (3.1%), and passes the marks that were set beforehand."], "members": [{"member": "BMe2(hfac)", "ωB97M-V": 554.0, "PBE0-D3(BJ)": 538.6, "r²SCAN-D4": 528.0, "ωB97M(2)": 556.8, "CCSD(T)": 550.1}, {"member": "AlMe2(hfac)", "ωB97M-V": 589.5, "PBE0-D3(BJ)": 567.1, "r²SCAN-D4": 571.6, "ωB97M(2)": 585.0, "CCSD(T)": 582.1}, {"member": "GaMe2(hfac)", "ωB97M-V": 473.7, "PBE0-D3(BJ)": 466.7, "r²SCAN-D4": 469.7, "ωB97M(2)": 482.8, "CCSD(T)": 480.7}, {"member": "InMe2(hfac)", "ωB97M-V": 431.2, "PBE0-D3(BJ)": 420.6, "r²SCAN-D4": 423.4, "ωB97M(2)": 436.1, "CCSD(T)": 430.9}], "agreement": {"margin": 4.0, "all methods": {"on_each_member's_sign": {"agree": 4, "disagree": 0}, "on_each_pair's_order": {"agree": 6, "disagree": 0}}, "PBE0-D3(BJ) against ωB97M-V": {"on_each_member's_sign": {"agree": 4, "disagree": 0}, "on_each_pair's_order": {"agree": 6, "disagree": 0}, "mean_difference": -13.8, "mean_absolute_difference_as_percent_of_the_mean_size": 2.7, "mean_absolute_difference_in_changes_between_members_as_percent_of_their_mean_size": 9.2}, "r²SCAN-D4 against ωB97M-V": {"on_each_member's_sign": {"agree": 4, "disagree": 0}, "on_each_pair's_order": {"agree": 6, "disagree": 0}, "mean_difference": -13.9, "mean_absolute_difference_as_percent_of_the_mean_size": 2.7, "mean_absolute_difference_in_changes_between_members_as_percent_of_their_mean_size": 13.7}, "ωB97M(2) against ωB97M-V": {"on_each_member's_sign": {"agree": 4, "disagree": 0}, "on_each_pair's_order": {"agree": 6, "disagree": 0}, "mean_difference": 3.08, "mean_absolute_difference_as_percent_of_the_mean_size": 1.0, "mean_absolute_difference_in_changes_between_members_as_percent_of_their_mean_size": 7.7}, "CCSD(T) against ωB97M-V": {"on_each_member's_sign": {"agree": 4, "disagree": 0}, "on_each_pair's_order": {"agree": 6, "disagree": 0}, "mean_difference": -1.15, "mean_absolute_difference_as_percent_of_the_mean_size": 0.9, "mean_absolute_difference_in_changes_between_members_as_percent_of_their_mean_size": 8.4}}}]}